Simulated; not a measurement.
{"formula": "HfTaMn", "space_group": "Imma", "property": "orbital make-up of the electronic states", "method": {"name": "r²SCAN, with Löwdin's projections of the states", "program": "our DFT code", "known_error": "In our tests on 61 crystals, our DFT code and VASP agreed within 0.05 eV on a centre and 1 point on a share nine times in ten, but another choice of orbitals often changes a share by 10 to 60% of itself, and typically moves a centre by 0.1 eV, or by 0.3 for an early metal's d and 0.7 for a metal's p."}, "notes": ["Our DFT code projects the states on free atoms' orbitals, made orthogonal by Löwdin's method, and our own script averages over energy, so counts and shares are approximate.", "A shell's centre is the mean energy of the middle 80% of its filled states, over all its element's atoms, and its marks are the means around their 10% and 90% points. Its count includes its share of the bonds, so a formally empty shell has one too.", "Energies are from the Fermi level, and states are counted down to −12 eV, or −17 for Hf 5d and Ta 5d. A shell may have gaps between its marks, so its centre is a mean and needn't be a level. Weight in a distant band can pull a mark far out, and the centre too.", "Densities of states are of both spins, and are converged to about 5%, except beside narrow peaks and in dips. Those at the Fermi level are averaged over about 0.1 eV, so beside a steep edge they take in its tail.", "The rest of the states lies in shells that aren't named, such as most elements' outer s, or in no orbital, as between the atoms. Most metals' empty p shells aren't projected on, so their neighbours' counts and shares take in part of that weight.", "These states are calculated without spin–orbit coupling, which would split Hf 5d and Ta 5d.", "The remaining notes are on the crystal's structure and ground state.", "r²SCAN can give a metal moments that are too large, or that the real one lacks, and can choose the wrong order."], "caution": "The crystal's structure or ground state is in some doubt; see the notes after the results.", "structure": {"cell": {"a": 5.321, "b": 5.465, "c": 7.144}, "sites": [["Hf", "4e", 0, 0.25, 0.6183], ["Ta", "4a", 0, 0, 0], ["Mn", "4c", 0.25, 0.25, 0.25]], "relaxed_in": "r²SCAN", "starting_structure": "a calculated one from the Alexandria database"}, "values": {"filled_shells": {"Hf 5d": {"electrons_per_atom": 3.0, "centre_eV": -1.62, "lower_mark_eV": -3.8, "upper_mark_eV": -0.3}, "Ta 5d": {"electrons_per_atom": 4.1, "centre_eV": -1.97, "lower_mark_eV": -3.8, "upper_mark_eV": -0.5}, "Mn 3d": {"electrons_per_atom": 5.8, "centre_eV": -1.76, "lower_mark_eV": -3.3, "upper_mark_eV": -0.4}}, "states_at_the_fermi_level_per_eV_per_atom": 0.78, "mean_states_per_eV_per_atom_in_ranges_from_the_fermi_level": {"−1.5 to 0 eV": 1.41, "−0.3 to 0 eV": 1.01, "0 to 0.3 eV": 0.55, "0 to 1.5 eV": 0.72}, "shares_at_the_fermi_level_percent": {"Mn 3d": 36, "Hf 5d": 26, "Ta 5d": 23, "the rest": 15}, "states_at_the_fermi_level_per_eV_per_atom_of_its_element": {"Hf 5d": 0.61, "Ta 5d": 0.54, "Mn 3d": 0.84}}, "ground_state": {"method": "r²SCAN", "program": "our DFT code", "energy_above_hull_meV_per_atom": 38, "magnetic_order": "ferromagnetic", "kind_of_order_is_decided_in_this_method": false}, "notes_on_the_results": {"notes": ["Within 1.5 eV of the Fermi level the density of states, per eV and atom and averaged over about 0.1 eV, is highest (1.77) at −0.90 eV. It stays above half of that from −2.53 to −0.03 eV, which reaches beyond those 1.5 eV. Within 1.5 eV of the Fermi level it is lowest (0.43) at +0.35 eV.", "The remaining notes are on the crystal's structure and ground state.", "The magnetic order is undecided, since the lowest states are too close to rank with confidence."]}, "run_times": {"this_property": ["Our DFT code, r²SCAN single point with density of states (6 atoms, 9×9×9 k-mesh, 17×17×17 k-mesh for the density of states, spin-polarised): 73 s on 16 vCPUs (AMD EPYC)."]}}